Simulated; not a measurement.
{"formula": "Li4ScOsO6", "space_group": "C2", "property": "Bader charges", "method": {"name": "r²SCAN, with Bader's analysis of the density", "program": "our DFT code", "known_error": "In our tests on over 100 crystals, our DFT code's and VASP's mean charges of an element differed by 0.01 e in the median, and by about 0.3 e at most, in perchlorates, where our DFT code's match a calculation with all the electrons."}, "notes": ["A Bader charge is not an oxidation state: in a salt it's usually smaller, and in an alloy it also counts how the atoms share the space.", "Our own script averages the atoms' charges, and gives any maximum of the density on a bond between two like atoms of a non-metal or metalloid to those atoms.", "The values leave out spin–orbit coupling.", "The remaining notes are on the crystal's structure and ground state.", "With spin–orbit coupling a gap in r²SCAN is usually too narrow, so it needn't be nearer the real one than the gap without.", "The magnetic orders were compared without spin–orbit coupling, which is strong on Os, and can change which is lowest.", "r²SCAN can choose the wrong magnetic order, or give one to a crystal that really has none."], "caution": "The crystal's structure or ground state is in some doubt; see the notes after the results.", "structure": {"cell": {"a": 5.183, "b": 8.977, "c": 5.138, "beta": 109.54}, "sites": [["Li", "2a", 0, 0, 0], ["Li", "2a", 0, 0.317, 0], ["Li", "2a", 0, 0.6422, 0], ["Li", "2b", 0, 0.1554, 0.5], ["Sc", "2b", 0, 0.822, 0.5], ["Os", "2b", 0, 0.4882, 0.5], ["O", "4c", 0.2295, 0.6474, 0.737], ["O", "4c", 0.2369, 0.4857, 0.2682], ["O", "4c", 0.2383, 0.3344, 0.7343]], "relaxed_in": "r²SCAN", "starting_structure": "a calculated one from the Open Quantum Materials Database"}, "values": {"mean_charges_e": {"Li": 0.9, "Sc": 2.05, "Os": 2.23, "O": -1.32}, "mean_basin_volumes_Å3": {"Li": 3.0, "Sc": 8.0, "Os": 10.7, "O": 13.7}}, "ground_state": {"method": "r²SCAN", "program": "our DFT code", "energy_above_hull_meV_per_atom": 5, "magnetic_order": "antiferromagnetic"}, "notes_on_the_results": {"notes": ["The remaining notes are on the crystal's structure and ground state.", "Without a U, the gap in r²SCAN of a compound with moments on an open d shell can be several times too narrow."]}, "run_times": {"this_property": ["Our DFT code, r²SCAN single point with Bader charges (24 atoms, 256 k-points, spin-polarised): 1.7 min on 16 vCPUs (Intel Xeon)."]}}